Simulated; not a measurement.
{"formula": "Ca2La2PdPt2", "space_group": "C2/m", "property": "relaxed structure and formation energy", "method": {"name": "r²SCAN", "program": "our DFT code", "known_error": "On alloys and other crystals with few anions or none in our tests, it missed measured formation enthalpies by 0.05 eV per atom and volumes by 1.5% on average. Its competing phases and elements may have used any of our builds. Put on one zero, their energies agreed within 0.13 meV per atom in nine of ten, but about one magnetic run in fifty ended in another state."}, "notes": ["A learned potential took the relaxation's first steps, and DFT finished it. No distortion of lower symmetry was looked for, except any that an order of spins or orbitals brings, so the crystal may be unstable against one.", "The values with spin–orbit coupling rest on a further run, with no atom moved. All the others leave it out. In our tests on six compounds, our DFT code and VASP differed by 0.01 eV per atom on average in the coupling's effect on the formation energy.", "The hull is built from a list of measured and predicted phases of these elements, in the same method. Most of those were relaxed by a learned potential and then loosely by DFT, which in a few left the potential's cell as it was.", "In our tests the cohesive energies of 22 transition metals missed by 0.4 eV per atom on average, and a compound carries its elements' errors in proportion.", "The states at the Fermi level are averaged over about 0.1 eV.", "Our list of phases has no other structure of this formula, so none was compared."], "values": {"formation_energy_eV_per_atom": -0.883, "energy_above_hull_meV_per_atom": 82, "cohesive_energy_eV_per_atom": 4.81, "band_gap_eV": 0.0, "states_at_fermi_level_per_eV_per_atom": 0.5, "unenhanced_sommerfeld_coefficient_mJ_per_K2_per_mol_of_atoms": 1.19, "density_g_per_cm3": 7.09, "volume_Å3_per_atom": 28.61, "magnetic_order": "none", "formation_energy_with_spin_orbit_eV_per_atom": -0.856, "band_gap_with_spin_orbit_eV": 0.0, "states_at_fermi_level_with_spin_orbit_per_eV_per_atom": 0.48, "dimensions_of_bonding": 3, "is_polar": false, "nearest_neighbours_Å": {"La–Pd": 2.94, "Ca–Pd": 2.97, "Pt–Pt": 2.97}, "neighbours": {"Ca": "1 Pd at 2.97 Å, 3 Pt (2 at 2.98 and 1 at 3.05 Å), 2 Ca at 3.63 Å and 1 La at 3.76 Å", "La": "2 Pd at 2.94 Å, 4 Pt (2 at 3.04 and 2 at 3.08 Å), 3 La (1 at 3.66 and 2 at 3.91 Å) and 1 Ca at 3.76 Å", "Pd": "4 La at 2.94 Å and 2 Ca at 2.97 Å", "Pt": "1 Pt at 2.97 Å, 3 Ca (2 at 2.98 and 1 at 3.05 Å) and 4 La (2 at 3.04 and 2 at 3.08 Å)"}, "shortest_distances_of_other_pairs_Å": {"Pd–Pt": 3.83, "Pd–Pd": 3.91}, "lowest_mixture_of_other_formulas": [{"formula": "La2PdPt", "space_group": "P2_1/m", "share_of_atoms": 0.343, "formation_energy_eV_per_atom": -1.068, "structure_is_from": "Alexandria"}, {"formula": "Ca7Pt3", "space_group": "Pnma", "share_of_atoms": 0.286, "formation_energy_eV_per_atom": -0.769, "structure_is_by_analogy": true}, {"formula": "LaPt", "space_group": "Cmcm", "share_of_atoms": 0.229, "formation_energy_eV_per_atom": -1.273, "structure_is_from": "the Materials Project"}, {"formula": "Ca3Pd2", "space_group": "R-3", "share_of_atoms": 0.143, "formation_energy_eV_per_atom": -0.621, "structure_is_from": "the Materials Project"}], "energy_above_that_mixture_meV_per_atom": 82}, "structure": {"cell": {"a": 14.548, "b": 3.905, "c": 7.87, "beta": 116.39}, "sites": [["Ca", "4i", 0.2183, 0, 0.287], ["La", "4i", 0.4663, 0, 0.2466], ["Pd", "2a", 0, 0, 0], ["Pt", "4i", 0.1101, 0, 0.5418]], "relaxed_in": "r²SCAN", "before_relaxation": {"source": "a calculated one from the Alexandria database", "space_group": "C2/m", "cell": {"a": 14.634, "b": 3.913, "c": 7.915, "beta": 116.65}, "sites": [["Ca", "4i", 0.2175, 0, 0.2859], ["La", "4i", 0.4673, 0, 0.2478], ["Pd", "2a", 0, 0, 0], ["Pt", "4i", 0.1103, 0, 0.5427]]}}, "notes_on_the_results": {"notes": ["The formation energy is relative to fcc Ca, double hcp La, fcc Pd (ferromagnetic in r²SCAN, unlike the real metal; the moments lower that metal by about 10 meV per Pd atom) and fcc Pt.", "No lower state came from starting with parallel or opposed spins."]}, "run_times": {"relaxation_and_ground_state": ["The learned potential PET-MAD, first guess at the structure, which DFT may not use (7 atoms): 17 s on 4 vCPUs (AMD EPYC).", "Our DFT code, r²SCAN single point, 8 runs (7 atoms): from 12 s (200 k-points, light settings) to 31 s (200 k-points, spin-polarised, light settings) on 4 vCPUs (AMD EPYC), summing to 2.7 min.", "Our DFT code, r²SCAN single point, 5 runs: from 13 s (7 atoms, 525 k-points) to 43 s (14 atoms, 96 k-points, spin-polarised, light settings) on 16 vCPUs (AMD EPYC), summing to 2.1 min.", "Our DFT code, r²SCAN relaxation (7 atoms, 200 k-points, 5 steps): 17 s on 16 vCPUs (AMD EPYC).", "Our DFT code, r²SCAN single point with band energies (7 atoms, 225 k-points, bands at 314 k-points): 21 s on 16 vCPUs (AMD EPYC).", "Our DFT code, r²SCAN single point with density of states (7 atoms, 108 k-points, 864-point k-mesh for the density of states): 12 s on 16 vCPUs (AMD EPYC).", "Our DFT code, r²SCAN+SOC single point with density of states (7 atoms, 108 k-points, 864-point k-mesh for the density of states): 51 s on 16 vCPUs (AMD EPYC).", "Together these used 72 vCPU-minutes."]}}